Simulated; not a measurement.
{"formula": "Mg4B2S6O25", "space_group": "P-3", "property": "band gap", "method": {"name": "HSE06, without phonons or spin–orbit coupling, but for the values that name the coupling", "program": "dft"}, "values": {"band_gap_eV": 8.22, "gap_type": "direct", "valence_top_at": "Γ", "conduction_bottom_at": "Γ", "least_direct_gap_eV": 8.22, "band_gap_with_spin_orbit_eV": 8.22}, "structure": {"cell": {"a": 8.022, "c": 7.511}, "sites": [["Mg", "2d", "1/3", "2/3", 0.0464], ["Mg", "2d", "1/3", "2/3", 0.4469], ["B", "2c", 0, 0, 0.1798], ["S", "6g", 0.0405, 0.3529, 0.7481], ["O", "1a", 0, 0, 0], ["O", "6g", 0.0553, 0.864, 0.2622], ["O", "6g", 0.1224, 0.6089, 0.2468], ["O", "6g", 0.1561, 0.4235, 0.9092], ["O", "6g", 0.1523, 0.4325, 0.5869]], "relaxed_in": "r²SCAN", "starting_structure": "a calculated one from the Open Quantum Materials Database"}, "ground_state": {"method": "r²SCAN", "program": "dft", "energy_above_hull_meV_per_atom": 0, "band_gap_eV": 6.97, "magnetic_order": "none"}, "notes_on_the_results": {"notes": ["Spin–orbit coupling doesn't change the gap in r²SCAN on this structure, and so is taken not to change HSE06's."], "on_the_method": {"known_error": "In our tests on 19 crystals other than halides to which it gave over 6 eV, HSE06 missed the measured gap, mostly an edge of absorption, by 0.65 eV on average, and was usually too narrow."}}, "run_times": {"this_property": ["HSE06 single point with band energies (37 atoms, 18 k-points, bands at 2 k-points): 60 s on 16 vCPUs (AMD EPYC).", "r²SCAN+SOC single point with band energies (37 atoms, 3×3×3 k-mesh, with a search for the band edges over many further k-points): 25 s on 16 vCPUs (AMD EPYC).", "Together these used 23 vCPU-minutes.", "Of these, the runs added for a study of the band edges with spin–orbit coupling (methods run: r²SCAN+SOC) used 6.7 vCPU-minutes.", "A calculation may also rest on runs that weren't added for it."]}}